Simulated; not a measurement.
{"material": "amorphous SiO₂/largely crystalline HfO₂ with an oxide layer of 50% Ca and 50% Zr", "family": "dipole layers between amorphous silica and largely crystalline hafnia", "design": {"dopant": "Zr", "codopant": "Ca", "share": 50}, "added_cations_1e14_per_cm2": {"Ca": 3.63, "Zr": 3.63}, "method": "Learned potentials made this structure. NEP89 quenched the two films, and PET-MAD relaxed them, and then, with every mass set to 25 u, melted the middle of the stack at 5000 K, held it at 3200 K for 4.5 ps, cooled it to 1400 K in 9 ps and then to 100 K, and relaxed it. r²SCAN at 500 eV (PAW, Γ point, dipole correction) then relaxed it for up to 12 steps, towards 0.12 eV/Å. Atoms tagged 0 stayed where the potentials put them, and those tagged 2 moved as one body. The undoped stacks' and crystalline oxides' values were calculated beforehand in the DFT code, with the same PAW files. A threshold shift is the vacuum step of a blank, which is the same stack with a layer of HfO₂, less this stack's.", "check_against_measurements": "This method missed its check: for six elements, differences between mean shifts were 0.32 V off, where 0.25 was allowed and predicting no change gives 0.44. That supports a large change's direction, and not its size. The other quantities are unchecked. No measured shift was compared for Ca. No measured shift was compared for Zr.", "limits": "There is no silicon channel, gate metal or fixed charge, and the layer was put at the interface by hand. The potentials have no explicit long-range electrostatics. PET-MAD's energies favour large dipoles more than r²SCAN's do, so it probably exaggerates differences between layers. The slab's free faces can set its gap. The melt's height is fixed by an assumed volume for each oxide, which the added thickness mostly repeats.", "note": "This is one small glass. Its step scatters from glass to glass by 0.6 to 1.2 V, depending on the layer, so only the mean of many is a prediction. A state's shares are as the DFT code divides it among the atoms, and another division would give other shares.", "zero_of_the_shifts": "The blank only adds HfO₂ to HfO₂, which should shift nothing, yet its vacuum step lies 0.26 ± 0.05 V from that of the stack with no layer, for an unknown cause. So the zero of these shifts is unsure by about that much, and those from the blank were mostly more negative than the measured ones.", "threshold_shift_of_all_cells_V": {"mean": -0.482, "standard_error": 0.075, "cells": 127, "mean_from_the_stack_with_no_layer": -0.213}, "r2SCAN": {"vacuum_step_hafnia_less_silica_eV": -1.514, "slab_gap_eV": 3.156, "highest_filled_state_shares": {"Si": 0.03, "O": 0.94, "Hf": 0.0, "Zr": 0.0, "Ca": 0.03}, "lowest_empty_state_shares": {"Si": 0.0, "O": 0.37, "Hf": 0.28, "Zr": 0.33, "Ca": 0.01}, "threshold_shift_V": -0.269, "largest_force_left_eV_per_angstrom": 0.059, "dopants": {"Ca": {"effective_coordination_number": 4.25, "oxygen_bond_angstrom": 2.335, "share_of_its_oxygens_on_Si": 0.5, "share_of_its_oxygens_on_Hf": 0.65}, "Zr": {"effective_coordination_number": 5.36, "oxygen_bond_angstrom": 2.099, "share_of_its_oxygens_on_Si": 0.42, "share_of_its_oxygens_on_Hf": 0.63}}, "Si_O_Si_bridges": 40, "oxygens_on_one_Si": 16, "O_O_bonds": 0}, "structure_from_the_learned_potentials": {"cell_angstrom": [10.5, 10.5, 29.0], "elements": "Si Si Si O O Si O Si O O O O O Si O Si O Si O O O Si O O Si O O O O O Si Si Si O Si Si O Si O O O O Si O Si O O O O O Si Si O O O Si Si O O O Si O O Si O O O O O O O O O O Hf O Hf Hf Hf O O Hf O O O O O O Hf Hf O Hf Hf O O Hf Hf O O Hf Hf Hf O O O Hf O Hf O Hf Hf O O O O O Hf O O Hf O O O O O O O O O O Hf O O O O O Hf O O Hf O O O Hf O Zr Zr O O O O O Ca O Zr Ca O O O O Zr Ca O Ca", "tags": "01111111100001010101110111110010001100111110011111000000000100001001011121112222112112211221212212122121211122121112112211112121121122212122222111111111111111111111", "positions_angstrom": [[6.223, 4.49, 6.556], [5.932, 4.313, 9.629], [8.399, 2.744, 10.317], [2.999, 5.214, 11.01], [4.945, 8.424, 10.625], [0.084, 6.442, 13.157], [0.92, 5.046, 9.348], [7.687, 6.864, 12.396], [9.317, 7.317, 12.482], [4.187, 0.811, 5.905], [7.568, 8.087, 6.007], [6.368, 3.982, 8.083], [7.666, 4.291, 5.808], [6.817, 7.758, 15.061], [9.73, 7.758, 7.488], [3.61, 3.728, 11.49], [4.166, 2.169, 8.099], [8.13, 2.78, 16.193], [9.373, 4.705, 7.742], [8.661, 1.961, 11.723], [2.422, 2.654, 11.365], [4.221, 9.723, 11.3], [4.89, 8.663, 6.36], [10.02, 5.745, 14.457], [7.55, 0.843, 12.136], [5.554, 5.875, 9.799], [7.324, 7.405, 10.909], [7.112, 0.041, 10.8], [3.679, 10.112, 8.198], [10.27, 10.38, 7.215], [7.506, 0.201, 9.229], [9.988, 9.17, 8.229], [6.169, 7.696, 6.816], [6.127, 0.39, 8.38], [6.029, 7.406, 9.944], [1.51, 5.68, 10.724], [9.416, 6.224, 5.458], [9.2, 7.764, 5.953], [9.89, 3.295, 10.132], [0.607, 5.373, 12.073], [6.377, 9.303, 15.522], [2.612, 9.529, 11.122], [1.279, 8.874, 10.464], [8.571, 9.499, 8.906], [10.389, 3.931, 8.754], [7.101, 7.949, 13.482], [8.227, 1.658, 9.128], [4.764, 3.463, 10.3], [0.955, 7.783, 13.57], [8.234, 10.335, 13.153], [9.216, 4.729, 6.112], [3.746, 9.859, 6.578], [6.428, 7.874, 8.439], [5.076, 3.48, 5.95], [2.205, 9.547, 6.038], [0.645, 10.102, 5.882], [0.906, 2.618, 6.213], [0.977, 9.071, 8.849], [0.717, 1.18, 5.41], [1.385, 7.291, 10.638], [3.995, 2.358, 6.479], [5.842, 6.102, 6.517], [2.51, 2.918, 6.087], [4.596, 0.791, 8.861], [4.505, 0.596, 10.458], [0.59, 2.769, 7.833], [10.373, 3.712, 5.536], [0.115, 9.667, 11.312], [10.183, 8.895, 5.187], [7.313, 3.886, 10.402], [6.606, 2.323, 15.701], [8.043, 7.372, 16.044], [9.742, 4.592, 21.991], [9.31, 2.103, 15.345], [0.042, 0.53, 15.697], [4.459, 4.443, 16.277], [0.993, 0.457, 22.284], [6.242, 8.366, 23.381], [2.738, 3.119, 23.383], [6.242, 9.839, 21.992], [4.324, 0.81, 15.633], [4.612, 6.467, 16.937], [6.241, 1.867, 21.798], [3.271, 1.134, 17.878], [2.84, 6.283, 18.033], [4.49, 1.822, 23.756], [0.991, 1.827, 23.756], [6.232, 5.798, 18.151], [6.327, 7.165, 19.654], [9.741, 3.121, 23.383], [2.743, 9.842, 21.997], [9.692, 7.094, 19.606], [6.238, 3.118, 23.383], [4.464, 6.404, 20.224], [0.991, 7.075, 23.757], [9.744, 8.37, 23.385], [6.366, 1.516, 19.632], [2.742, 1.87, 21.798], [10.302, 7.836, 17.694], [4.491, 0.456, 22.283], [4.489, 5.704, 22.276], [9.932, 9.272, 13.25], [6.244, 7.116, 21.794], [1.135, 5.855, 20.064], [7.987, 1.823, 23.754], [9.592, 1.756, 19.502], [8.437, 2.444, 17.784], [1.486, 4.678, 18.378], [7.992, 7.073, 23.75], [0.99, 5.709, 22.28], [4.28, 9.797, 17.378], [0.987, 4.27, 23.81], [8.035, 3.053, 20.075], [5.911, 3.111, 18.471], [4.472, 0.98, 20.215], [4.49, 4.264, 23.804], [2.69, 7.33, 19.751], [0.81, 8.332, 19.978], [9.747, 1.872, 21.799], [2.742, 8.368, 23.383], [0.828, 4.905, 16.597], [3.798, 8.251, 16.14], [8.133, 4.431, 16.346], [9.939, 0.361, 17.827], [7.99, 4.265, 23.805], [8.056, 0.483, 20.116], [9.744, 9.842, 21.996], [0.735, 2.981, 19.256], [7.893, 5.844, 20.191], [6.24, 4.589, 21.991], [2.638, 1.863, 19.617], [9.486, 9.516, 15.273], [4.493, 7.071, 23.75], [2.74, 7.119, 21.796], [9.752, 7.121, 21.797], [8.052, 8.234, 19.316], [7.99, 5.704, 22.279], [0.999, 0.565, 19.976], [2.738, 4.592, 21.994], [7.991, 0.454, 22.283], [4.493, 9.512, 23.808], [7.99, 9.514, 23.809], [0.994, 9.518, 23.813], [0.924, 9.529, 18.342], [5.983, 0.359, 17.987], [4.604, 2.65, 17.028], [9.657, 6.026, 16.375], [0.779, 0.241, 13.795], [9.558, 5.379, 18.412], [5.354, 8.162, 18.17], [5.695, 6.608, 15.228], [6.348, 1.569, 12.908], [5.912, 4.42, 14.146], [7.388, 5.402, 12.822], [7.692, 4.379, 18.621], [2.614, 9.153, 14.455], [3.172, 3.532, 18.582], [1.63, 10.012, 16.462], [4.511, 9.9, 12.923], [4.29, 3.85, 12.919], [5.732, 0.374, 14.376], [7.976, 9.406, 17.376], [2.929, 9.125, 18.793], [0.719, 1.589, 11.783]]}, "structure_after_r2SCAN": {"cell_angstrom": [10.5, 10.5, 29.0], "elements": "Si Si Si O O Si O Si O O O O O Si O Si O Si O O O Si O O Si O O O O O Si Si Si O Si Si O Si O O O O Si O Si O O O O O Si Si O O O Si Si O O O Si O O Si O O O O O O O O O O Hf O Hf Hf Hf O O Hf O O O O O O Hf Hf O Hf Hf O O Hf Hf O O Hf Hf Hf O O O Hf O Hf O Hf Hf O O O O O Hf O O Hf O O O O O O O O O O Hf O O O O O Hf O O Hf O O O Hf O Zr Zr O O O O O Ca O Zr Ca O O O O Zr Ca O Ca", "tags": "01111111100001010101110111110010001100111110011111000000000100001001011121112222112112211221212212122121211122121112112211112121121122212122222111111111111111111111", "positions_angstrom": [[6.223, 4.49, 6.556], [5.92, 4.255, 9.625], [8.405, 2.698, 10.347], [3.018, 5.105, 10.971], [4.877, 8.335, 10.544], [0.032, 6.189, 13.109], [0.954, 5.027, 9.284], [7.589, 6.587, 12.355], [9.218, 7.026, 12.475], [4.187, 0.811, 5.905], [7.568, 8.087, 6.007], [6.368, 3.982, 8.083], [7.666, 4.291, 5.808], [6.692, 7.238, 15.028], [9.73, 7.758, 7.488], [3.558, 3.588, 11.425], [4.166, 2.169, 8.099], [8.068, 2.167, 16.106], [9.373, 4.705, 7.742], [8.627, 1.861, 11.747], [2.366, 2.535, 11.209], [4.196, 9.635, 11.25], [4.89, 8.663, 6.36], [10.049, 5.403, 14.389], [7.508, 0.728, 12.15], [5.49, 5.808, 9.751], [7.253, 7.245, 10.908], [7.082, -0.018, 10.781], [3.679, 10.112, 8.198], [10.27, 10.38, 7.215], [7.499, 0.186, 9.225], [9.988, 9.17, 8.229], [6.169, 7.696, 6.816], [6.127, 0.39, 8.38], [5.987, 7.33, 9.906], [1.546, 5.606, 10.672], [9.416, 6.224, 5.458], [9.2, 7.764, 5.953], [9.87, 3.3, 10.135], [0.606, 5.227, 11.965], [6.21, 8.742, 15.562], [2.567, 9.51, 11.121], [1.273, 8.793, 10.443], [8.571, 9.499, 8.906], [10.389, 3.931, 8.754], [6.965, 7.611, 13.473], [8.24, 1.628, 9.147], [4.78, 3.363, 10.296], [0.871, 7.538, 13.494], [8.115, 10.099, 13.109], [9.216, 4.729, 6.112], [3.746, 9.859, 6.578], [6.428, 7.874, 8.439], [5.076, 3.48, 5.95], [2.205, 9.547, 6.038], [0.645, 10.102, 5.882], [0.906, 2.618, 6.213], [0.977, 9.071, 8.849], [0.717, 1.18, 5.41], [1.47, 7.219, 10.598], [3.995, 2.358, 6.479], [5.842, 6.102, 6.517], [2.51, 2.918, 6.087], [4.596, 0.791, 8.861], [4.496, 0.533, 10.456], [0.59, 2.769, 7.833], [10.373, 3.712, 5.536], [0.051, 9.486, 11.29], [10.183, 8.895, 5.187], [7.299, 3.826, 10.398], [6.574, 1.592, 15.684], [7.942, 6.811, 15.961], [9.591, 3.829, 21.903], [9.274, 1.594, 15.235], [-0.047, 0.008, 15.72], [4.364, 3.773, 16.162], [0.842, -0.306, 22.196], [6.09, 7.602, 23.293], [2.586, 2.355, 23.295], [6.09, 9.076, 21.904], [4.262, 0.2, 15.568], [4.465, 5.797, 16.802], [6.09, 1.103, 21.71], [3.171, 0.402, 17.822], [2.686, 5.544, 17.922], [4.338, 1.059, 23.668], [0.84, 1.064, 23.668], [6.079, 5.073, 18.047], [6.167, 6.415, 19.558], [9.59, 2.357, 23.295], [2.592, 9.079, 21.91], [9.543, 6.378, 19.527], [6.087, 2.354, 23.295], [4.313, 5.635, 20.134], [0.84, 6.312, 23.669], [9.593, 7.606, 23.297], [6.219, 0.792, 19.565], [2.591, 1.106, 21.71], [10.169, 7.133, 17.6], [4.34, -0.308, 22.195], [4.338, 4.94, 22.188], [9.825, 8.995, 13.174], [6.093, 6.352, 21.706], [0.993, 5.108, 19.972], [7.836, 1.059, 23.666], [9.453, 1.053, 19.435], [8.395, 1.826, 17.686], [1.312, 3.955, 18.262], [7.841, 6.309, 23.662], [0.84, 4.945, 22.192], [4.192, 9.092, 17.297], [0.836, 3.506, 23.722], [7.874, 2.324, 19.98], [5.771, 2.378, 18.386], [4.322, 0.241, 20.141], [4.339, 3.5, 23.716], [2.546, 6.574, 19.651], [0.671, 7.596, 19.889], [9.596, 1.108, 21.712], [2.591, 7.604, 23.295], [0.618, 4.155, 16.49], [3.649, 7.597, 16.034], [7.974, 3.812, 16.222], [9.814, -0.324, 17.786], [7.838, 3.501, 23.718], [7.921, -0.243, 20.025], [9.593, 9.078, 21.908], [0.602, 2.254, 19.176], [7.732, 5.093, 20.106], [6.089, 3.826, 21.903], [2.495, 1.133, 19.534], [9.338, 9.079, 15.179], [4.342, 6.307, 23.662], [2.589, 6.356, 21.708], [9.601, 6.358, 21.709], [7.899, 7.485, 19.238], [7.839, 4.941, 22.191], [0.878, -0.169, 19.898], [2.587, 3.828, 21.907], [7.84, -0.31, 22.195], [4.342, 8.749, 23.72], [7.839, 8.75, 23.721], [0.842, 8.754, 23.725], [0.808, 8.808, 18.258], [5.896, -0.398, 17.973], [4.433, 1.995, 16.956], [9.516, 5.404, 16.287], [0.71, -0.118, 13.815], [9.409, 4.699, 18.32], [5.187, 7.419, 18.092], [5.617, 6.036, 15.15], [6.306, 1.37, 12.991], [5.908, 3.905, 14.007], [7.311, 5.111, 12.757], [7.544, 3.676, 18.531], [2.588, 8.775, 14.386], [3.004, 2.797, 18.436], [1.502, 9.387, 16.404], [4.525, 9.672, 12.861], [4.151, 3.65, 12.888], [5.793, -0.062, 14.371], [7.856, 8.774, 17.37], [2.794, 8.368, 18.684], [0.778, 1.392, 11.861]]}, "run_times": ["melt and quench of 2 cells with the learned potential PET-MAD, 64 runs (164 atoms): 1,963 to 5,732 s each on 4 vCPUs (AMD EPYC, Intel Xeon).", "r²SCAN relaxation, 127 runs (164 atoms): 104 to 916 s each on 16 vCPUs (AMD EPYC, Intel Xeon).", "HSE06 single point, 4 runs (164 atoms): 477 to 692 s each on 16 vCPUs (AMD EPYC, Intel Xeon)."]}